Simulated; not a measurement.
{"material": "In(101) on Sr₂TiO₄(001) (K₂NiF₄ structure)", "family": "metal films on oxides and halides", "design": {"metal": "In(101)", "substrate": "Sr2TiO4(001)"}, "interface": "In(101) on Sr₂TiO₄(001) (K₂NiF₄ structure)", "metal_structure": "body-centred tetragonal", "model": "A clean film on a clean face, at 0 K. It is strained to a common cell with at least six of its atoms to a layer, and never to a smaller one or a multiple of that, even where the two lattices match, so it usually meets the face at many different sites. The work of adhesion is the work to part them, or twice the metal's surface energy if that is less. The contact angle follows from it by the Young–Dupré equation.", "method": "r²SCAN+rVV10 with PAW at 450 eV, in the DFT code. The learned potential PET-MAD searched for the face's reconstruction and the film's placing, and DFT relaxed the lowest that it found, with the ceramic's lower half held and the film's outer layers rigid. There is no dipole correction. Each material's crystal and surface energy, and an insulator's band edges, were calculated once beforehand, and aren't among this design's timed runs.", "check_against_measurements": {"summary": "The work of adhesion was compared with published wetting, mostly read at second hand (Harding 1970, Ogino 1973, Li 1992, Gladkikh 2015, and others). Nearly all is of liquid drops, whose works were divided by 0.78, the median ratio of the liquids' measured tensions to the calculated surface energies. On 46 pairs, changes were 0.73 J/m² off, against 0.84 for predicting none, but changes of substrate alone were no better than predicting none, and Fe, Co and Ni on silica came out about 1 J/m² too low. So the least change is supported only for a change of metal. A single contact angle, fitted to all pairs, does better, at 0.60. Pairs that reacted in the laboratory were left out, though some are allowed here, such as Ti on MgO. The angle was not scored, and the height and the barrier are unchecked. Three pairs that were found later, on Y₂O₃ and BaTiO₃, were missed by 0.4 to 0.6 J/m², and leave those figures nearly as they are. Only 16 of the listed crystals were compared, so the rest are unchecked, as are films of Sb, Bi and compounds.", "properties": {"work of adhesion": {"bar": "missed, with an error in a change of 0.73 J/m² where at most 0.45 was allowed, and 73% of signs right where 80% were needed", "least_change_taken_as_resolved": "0.8 J/m²"}}, "failed": {"a work of adhesion's change between two substrates": "an error in a change of 0.68 J/m², against a bar of 0.45 and 0.60 for predicting no change"}}, "warnings": ["A barrier below about 1 eV may be no barrier at all, since r²SCAN's Fermi level stops near its own conduction edge, which lies up to 0.8 eV below HSE06's.", "There is no Hubbard U, and no spin unless the metal is a magnet, so electrons that pass to the oxide's cations are poorly described."], "caution": "Some of these results are doubtful; see the notes after them.", "work_of_adhesion_J_per_m2": 0.74, "work_to_part_J_per_m2": 0.74, "work_to_part_before_sides_relax_J_per_m2": 1.05, "work_to_part_by_PET_MAD_J_per_m2": 0.5, "given_back_as_sides_relax_J_per_m2": {"film": 0.24, "ceramic": 0.08}, "contact_angle_degrees": 65, "metal_surface_energy_J_per_m2": 0.52, "ceramic_surface_energy_mean_of_both_faces_J_per_m2": 0.91, "first_layer_above_highest_ceramic_atom_angstrom": 2.73, "first_layer_to_nearest_ceramic_atom": {"In–O": {"least_angstrom": 2.27, "mean_angstrom": 3.08, "film_atoms": 8, "film_atoms_near_the_least": 4, "near_means_within_angstrom": 0.35}, "In–Sr": {"least_angstrom": 3.44, "mean_angstrom": 3.54, "film_atoms": 8, "film_atoms_near_the_least": 8, "near_means_within_angstrom": 0.35}, "In–Ti": {"least_angstrom": 4.3, "mean_angstrom": 4.99, "film_atoms": 8, "film_atoms_near_the_least": 4, "near_means_within_angstrom": 0.35}}, "in_the_top_angstrom_of_a_cell_of_the_bare_face": "1 O and 1 Sr", "area_angstrom2": 75.1, "film_principal_strains": [0.0411, -0.0511], "angle_as_laid_between_film_shortest_in_plane_bond_and_face_shortest_repeat_degrees": 18.4, "k_mesh": [3, 3, 1], "electron_barrier_with_HSE06_edges_eV": 0.23, "ceramic_HSE06_gap_on_its_mesh_eV": 3.54, "barrier_range_over_the_middle_atoms_eV": 0.53, "barrier_definition": "The bulk's HSE06 conduction edge, lined up on the electrostatic potential at the slab's middle atoms, less the slab's r²SCAN+rVV10 Fermi level. The range is the span of those atoms' line-ups. That span is between single sites of a thin, relaxed slab, and isn't the mean's error. In 173 test designs the innermost atoms alone moved the mean by at most about 0.25 eV.", "bulk_HSE06_and_r2SCAN_edges_seconds_on_16_CPUs": 85, "crystals": ["Sr₂TiO₄ is indexed in I4/mmm, with a = 3.875 Å, c = 12.558 Å, as DFT relaxed it. It started from the Crystallography Open Database's entry 1517788, which PET-MAD relaxed first."], "structure_relaxed_by_PET_MAD": {"cell_angstrom": [[3.875, 7.75, 0.0], [-7.75, 3.875, 0.0], [0.0, 0.0, 32.495]], "elements": ["O", "O", "O", "O", "O", "Sr", "Sr", "Sr", "Sr", "Sr", "Ti", "Ti", "Ti", "Ti", "Ti", "O", "O", "O", "O", "O", "O", "O", "O", "O", "O", "Sr", "Sr", "Sr", "Sr", "Sr", "O", "O", "O", "O", "O", "O", "O", "O", "O", "O", "Sr", "Sr", "Sr", "Sr", "Sr", "Ti", "Ti", "Ti", "Ti", "Ti", "O", "O", "O", "O", "O", "O", "O", "O", "O", "O", "Sr", "Sr", "Sr", "Sr", "Sr", "O", "O", "O", "O", "O", "In", "In", "In", "In", "In", "In", "In", "In", "In", "In", "In", "In", "In", "In", "In", "In", "In", "In", "In", "In", "In", "In", "In", "In", "In", "In", "In", "In", "In", "In", "In", "In"], "positions_angstrom": [[-3.874, 3.878, 5.5], [-3.874, 7.753, 5.5], [0.001, 0.003, 5.5], [0.001, 3.878, 5.5], [0.001, 7.753, 5.5], [-1.941, 5.809, 5.659], [-1.941, 9.684, 5.659], [-5.816, 5.809, 5.659], [1.934, 5.809, 5.659], [-1.941, 1.934, 5.659], [-3.876, 3.873, 7.447], [-3.876, 7.748, 7.447], [-3.876, 11.623, 7.447], [-0.001, 3.873, 7.447], [-0.001, 7.748, 7.447], [-1.939, 3.872, 7.456], [-1.939, 7.747, 7.456], [-5.814, 3.872, 7.456], [1.936, 3.872, 7.456], [1.936, 7.747, 7.456], [-3.879, 5.811, 7.457], [-3.879, 9.686, 7.457], [-0.004, 1.936, 7.457], [-0.004, 5.811, 7.457], [-0.004, 9.686, 7.457], [-1.938, 5.812, 9.307], [-1.938, 9.687, 9.307], [-5.812, 5.812, 9.307], [1.938, 5.812, 9.307], [-1.938, 1.938, 9.307], [-3.875, 3.875, 9.466], [-3.875, 7.75, 9.466], [0.0, 0.0, 9.466], [0.0, 3.875, 9.466], [0.0, 7.75, 9.466], [-1.914, 5.835, 11.832], [-1.949, 9.652, 11.846], [-5.796, 5.81, 11.782], [1.956, 5.837, 11.84], [-1.962, 1.916, 11.826], [-3.885, 3.895, 11.932], [-3.891, 7.727, 11.938], [0.012, 0.022, 11.935], [0.019, 3.861, 11.929], [0.004, 7.746, 11.938], [-1.93, 5.815, 13.774], [-1.948, 9.684, 13.768], [-5.81, 5.81, 13.807], [1.945, 5.814, 13.775], [-1.944, 1.936, 13.767], [-3.853, 5.813, 13.794], [-3.87, 9.684, 13.869], [-0.008, 1.935, 13.769], [0.011, 5.816, 13.815], [-0.003, 9.683, 13.832], [-1.934, 3.875, 13.796], [-1.937, 7.752, 13.873], [-5.811, 3.859, 13.783], [1.949, 3.888, 13.782], [1.943, 7.749, 13.847], [-3.885, 3.907, 15.597], [-3.899, 7.702, 15.676], [0.008, 0.032, 15.646], [0.021, 3.839, 15.562], [0.002, 7.763, 15.631], [-1.927, 5.788, 15.83], [-1.914, 9.736, 15.874], [-5.808, 5.816, 15.687], [1.913, 5.783, 15.849], [-1.909, 1.949, 15.814], [-6.062, 9.486, 18.086], [-2.76, 14.435, 18.912], [-4.131, 11.465, 19.19], [-5.587, 17.134, 18.096], [-5.794, 13.876, 18.097], [-7.82, 11.738, 19.182], [-8.266, 16.342, 19.098], [-1.856, 9.878, 18.093], [-0.279, 14.42, 21.549], [-2.674, 12.026, 21.711], [-5.221, 9.488, 21.527], [-3.758, 14.95, 21.66], [-6.104, 12.43, 21.628], [-4.743, 17.785, 21.621], [-7.024, 15.276, 21.618], [-1.894, 9.087, 21.547], [1.336, 15.036, 24.296], [-1.086, 12.615, 24.296], [-3.507, 10.193, 24.296], [-2.054, 15.521, 24.296], [-4.476, 13.099, 24.296], [-6.898, 10.677, 24.296], [-5.445, 16.005, 24.296], [-7.867, 13.583, 24.296], [-0.305, 16.104, 26.995], [-2.727, 13.682, 26.995], [-5.149, 11.26, 26.995], [-3.696, 16.588, 26.995], [-6.117, 14.166, 26.995], [-8.539, 11.745, 26.995], [0.664, 13.198, 26.995], [-1.758, 10.776, 26.995]]}, "structure_relaxed_by_DFT": {"cell_angstrom": [[3.875, 7.75, 0.0], [-7.75, 3.875, 0.0], [0.0, 0.0, 32.495]], "elements": ["O", "O", "O", "O", "O", "Sr", "Sr", "Sr", "Sr", "Sr", "Ti", "Ti", "Ti", "Ti", "Ti", "O", "O", "O", "O", "O", "O", "O", "O", "O", "O", "Sr", "Sr", "Sr", "Sr", "Sr", "O", "O", "O", "O", "O", "O", "O", "O", "O", "O", "Sr", "Sr", "Sr", "Sr", "Sr", "Ti", "Ti", "Ti", "Ti", "Ti", "O", "O", "O", "O", "O", "O", "O", "O", "O", "O", "Sr", "Sr", "Sr", "Sr", "Sr", "O", "O", "O", "O", "O", "In", "In", "In", "In", "In", "In", "In", "In", "In", "In", "In", "In", "In", "In", "In", "In", "In", "In", "In", "In", "In", "In", "In", "In", "In", "In", "In", "In", "In", "In", "In", "In"], "positions_angstrom": [[-3.874, 3.878, 5.5], [-3.874, 7.753, 5.5], [0.001, 0.003, 5.5], [0.001, 3.878, 5.5], [0.001, 7.753, 5.5], [-1.941, 5.809, 5.659], [-1.941, 9.684, 5.659], [-5.816, 5.809, 5.659], [1.934, 5.809, 5.659], [-1.941, 1.934, 5.659], [-3.876, 3.873, 7.447], [-3.876, 7.748, 7.447], [-3.876, 11.623, 7.447], [-0.001, 3.873, 7.447], [-0.001, 7.748, 7.447], [-1.939, 3.872, 7.456], [-1.939, 7.747, 7.456], [-5.814, 3.872, 7.456], [1.936, 3.872, 7.456], [1.936, 7.747, 7.456], [-3.879, 5.811, 7.457], [-3.879, 9.686, 7.457], [-0.004, 1.936, 7.457], [-0.004, 5.811, 7.457], [-0.004, 9.686, 7.457], [-1.938, 5.812, 9.307], [-1.938, 9.687, 9.307], [-5.812, 5.812, 9.307], [1.938, 5.812, 9.307], [-1.938, 1.938, 9.307], [-3.875, 3.875, 9.466], [-3.875, 7.75, 9.466], [0.0, 0.0, 9.466], [0.0, 3.875, 9.466], [0.0, 7.75, 9.466], [-1.91, 5.83, 11.787], [-1.941, 9.667, 11.799], [-5.802, 5.811, 11.744], [1.954, 5.84, 11.794], [-1.964, 1.93, 11.784], [-3.885, 3.89, 11.923], [-3.882, 7.735, 11.93], [0.015, 0.015, 11.928], [0.019, 3.863, 11.92], [0.005, 7.752, 11.929], [-1.926, 5.817, 13.739], [-1.942, 9.687, 13.743], [-5.804, 5.811, 13.777], [1.95, 5.814, 13.742], [-1.938, 1.938, 13.736], [-3.857, 5.814, 13.754], [-3.869, 9.688, 13.82], [-0.007, 1.939, 13.734], [0.012, 5.815, 13.788], [-0.002, 9.689, 13.799], [-1.933, 3.878, 13.774], [-1.934, 7.753, 13.81], [-5.81, 3.864, 13.756], [1.95, 3.888, 13.745], [1.942, 7.753, 13.804], [-3.888, 3.91, 15.57], [-3.887, 7.713, 15.658], [0.008, 0.028, 15.626], [0.031, 3.831, 15.534], [0.007, 7.766, 15.605], [-1.941, 5.819, 15.77], [-1.921, 9.713, 15.812], [-5.815, 5.824, 15.653], [1.933, 5.789, 15.798], [-1.905, 1.943, 15.769], [-6.128, 9.435, 18.044], [-2.741, 14.377, 18.869], [-4.24, 11.419, 19.141], [-5.571, 17.148, 18.027], [-5.798, 13.917, 18.066], [-7.824, 11.745, 19.141], [-8.248, 16.363, 18.959], [-1.854, 9.918, 18.07], [-0.302, 14.41, 21.413], [-2.75, 12.128, 21.586], [-5.343, 9.43, 21.46], [-3.937, 15.013, 21.537], [-6.129, 12.453, 21.553], [-4.807, 17.856, 21.55], [-7.187, 15.247, 21.522], [-2.021, 9.162, 21.46], [1.366, 15.018, 24.133], [-1.056, 12.596, 24.133], [-3.478, 10.174, 24.133], [-2.025, 15.502, 24.133], [-4.447, 13.08, 24.133], [-6.869, 10.658, 24.133], [-5.416, 15.986, 24.133], [-7.837, 13.564, 24.133], [-0.276, 16.085, 26.832], [-2.698, 13.663, 26.832], [-5.119, 11.241, 26.832], [-3.666, 16.57, 26.832], [-6.088, 14.148, 26.832], [-8.51, 11.726, 26.832], [0.693, 13.179, 26.832], [-1.729, 10.757, 26.832]]}, "notes_on_the_results": {"warnings": ["The first layer's atoms have moved sideways against one another by 1.2 Å in rms, so that layer has turned or rearranged under the rest of the film, and the results are for that structure. In PET-MAD this placing takes 0.50 J/m² to part, against a median of 0.54 for all 16.", "Relaxed from where they part, the two sides would give 0.84 J/m². The work to part is less, since a side lies lower when it's relaxed as it was first made."]}, "run_times": ["search of a film's placings with PET-MAD (102 atoms): 106 s on 16 vCPUs (Intel Xeon).", "r²SCAN+rVV10 relaxation of a slab, 5 runs (32 to 102 atoms): 70 to 587 s each on 16 vCPUs (AMD EPYC, Intel Xeon).", "r²SCAN+rVV10 levels of a slab (102 atoms): 79 s on 16 vCPUs (AMD EPYC)."]}